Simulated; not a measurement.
{"formula": "CaRhAs", "space_group": "I4_1md", "property": "relaxed structure and formation energy", "method": {"name": "r²SCAN", "program": "dft", "known_error": "On compounds other than oxides and halides in our tests, it missed measured formation enthalpies by 0.06 eV per atom and volumes by 1.6% on average. Its competing phases and elements may have used any of our builds. Put on one zero, their energies agreed within 0.13 meV per atom in nine of ten, but about one magnetic run in fifty ended in another state."}, "notes": ["A learned potential took the relaxation's first steps, and DFT finished it. No distortion of lower symmetry was looked for, except any that an order of spins or orbitals brings, so the crystal may be unstable against one.", "The hull is built from a list of measured and predicted phases of these elements, in the same method. Most of those were relaxed by a learned potential and then loosely by DFT, which in a few left the potential's cell as it was.", "In our tests the cohesive energies of 22 transition metals missed by 0.4 eV per atom on average, and a compound carries its elements' errors in proportion.", "The states at the Fermi level are averaged over about 0.1 eV.", "The formation energy is relative to fcc Ca, fcc Rh and black As (not its usual form)."], "caution": "Some of these results are doubtful; see the notes after them.", "structure": {"cell": {"a": 4.25, "c": 13.856}, "sites": [["Ca", "4a", 0, 0, 0], ["Rh", "4a", 0, 0, 0.4122], ["As", "4a", 0, 0, 0.583]], "relaxed_in": "r²SCAN", "before_relaxation": {"source": "a calculated one from the Open Quantum Materials Database", "space_group": "I4_1md", "cell": {"a": 4.276, "c": 13.955}, "sites": [["Ca", "4a", 0, 0, 0], ["Rh", "4a", 0, 0, 0.4126], ["As", "4a", 0, 0, 0.5835]]}}, "values": {"formation_energy_eV_per_atom": -0.978, "energy_above_hull_meV_per_atom": 29, "cohesive_energy_eV_per_atom": 4.44, "band_gap_eV": 0.0, "states_at_fermi_level_per_eV_per_atom": 0.51, "unenhanced_sommerfeld_coefficient_mJ_per_K2_per_mol_of_atoms": 1.21, "density_g_per_cm3": 5.78, "volume_Å3_per_atom": 20.86, "magnetic_order": "none", "dimensions_of_bonding": 3, "is_polar": true, "nearest_neighbours_Å": {"Rh–As": 2.37, "Ca–Rh": 3.09}, "neighbours": {"Ca": "6 Rh (2 at 3.09 and 4 at 3.24 Å) and 6 As (2 at 3.14 and 4 at 3.22 Å) [CaAs₆ trigonal prism]", "Rh": "3 As (1 at 2.37 and 2 at 2.39 Å) and 6 Ca (2 at 3.09 and 4 at 3.24 Å) [RhAs₃ trigonal plane]", "As": "3 Rh (1 at 2.37 and 2 at 2.39 Å) and 6 Ca (2 at 3.14 and 4 at 3.22 Å)"}, "lowest_mixture_of_other_formulas": [{"formula": "Ca5Rh19As12", "space_group": "P-62m", "share_of_atoms": 0.462, "formation_energy_eV_per_atom": -0.804, "structure_is_by_analogy": true}, {"formula": "Ca3Rh2As2", "space_group": "Pbcm", "share_of_atoms": 0.314, "formation_energy_eV_per_atom": -1.043, "structure_is_from": "Alexandria"}, {"formula": "Ca3As2", "space_group": "Pnma", "share_of_atoms": 0.224, "formation_energy_eV_per_atom": -1.376, "structure_is_from": "our own calculations"}], "energy_above_that_mixture_meV_per_atom": 29}, "notes_on_the_results": {"notes": ["Through its 6 As, Ca shares faces with 2 Ca, edges with 6 Ca and 6 Rh, and corners with 12 Ca (Ca–As–Ca 135 to 138°) and 6 Rh. Through its 3 As, Rh shares edges with 6 Ca, and corners with 6 Ca and 6 Rh (Rh–As–Rh 117 to 125°).", "Another structure of this formula, one from Alexandria in space group P-62m, lies 16 meV per atom below the crystal. That structure has a formation energy of −0.994 eV per atom and 18.4 Å³ per atom, and is listed with 9 atoms in its primitive cell. On its own mesh of k-points, that structure's gap is zero in r²SCAN.", "No lower state came from starting with parallel or opposed spins."]}, "run_times": {"relaxation_and_ground_state": ["The learned potential PET-MAD, first guess at the structure, which DFT may not use (6 atoms): 9 s on 4 vCPUs (AMD EPYC).", "r²SCAN single point, 8 runs (6 atoms): from 10 s (256 k-points, light settings) to 25 s (243 k-points, spin-polarised, light settings) on 4 vCPUs (Intel Xeon), summing to 2.6 min.", "r²SCAN single point, 2 runs (spin-polarised, light settings): 15 s (12 atoms, 128 k-points) and 20 s (24 atoms, 64 k-points) on 16 vCPUs.", "r²SCAN relaxation (6 atoms, 400 k-points, 4 steps): 38 s on 4 vCPUs (Intel Xeon).", "r²SCAN single point with band energies (6 atoms, 400 k-points, bands at 172 k-points): 60 s on 4 vCPUs (Intel Xeon).", "Together these used 27 vCPU-minutes."]}}